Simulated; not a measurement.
{"formula": "Sr3W2N6", "space_group": "I4/mmm", "property": "optical response and colour of a metal", "method": {"name": "r²SCAN", "program": "dft", "known_error": "In our tests on 21 metals, its reflectance near 633 nm missed the measured one by 4 percentage points in the median, but by 19 to 28 in copper, TiN and AuAl₂, and in an earlier test by 38 in VN."}, "notes": ["The spectrum is that of independent particles, without local fields or spin–orbit coupling. The free electrons' damping isn't calculated, but taken as 0.1 eV. The transitions between bands are smeared by 0.1 eV, and their lifetimes, which would smooth peaks and dips, are left out.", "A reflectance is a flat surface's at normal incidence, and the colour is that of its mirror reflection in daylight. They and ε are means over polarisations. The film is free-standing and has that mean ε, and the sunlight is AM1.5G. The sphere is far smaller than the wavelength, and a value for a range is a mean over photon energy.", "The lowest plasmon is taken as the first energy at which ε₁ rises through zero with an ε₂ under 2, or under 5 if that zero is sharp. The strongest peak of energy loss can lie far higher."], "values": {"unscreened_plasma_energy_of_free_electrons_eV": 2.13, "least_unscreened_plasma_energy_over_polarisations_eV": 0.07, "polarisation_of_plasmon_and_onset": "across c", "lowest_plasmon_eV": 0.77, "interband_onset_eV": 1.04, "width_of_clear_window_above_plasmon_eV": 0.28, "reflectance_percent": {"450 nm": 33, "550 nm": 29, "633 nm": 27, "650 nm": 27}, "permittivity_at_633_nm": {"ε1": 8.7, "ε2": 3.6}, "interband_ε2": {"0.5 eV": 0.1, "0.75 eV": 0.08, "1 eV": 0.44, "1.25 eV": 2.5, "1.5 eV": 3.2, "2 eV": 3.5, "3 eV": 7.0, "5 eV": 5.4}, "colour_CIELAB": {"L*": 61, "a*": 0, "b*": -4, "C*": 4}, "sunlight_absorbed_by_an_opaque_piece_percent": 71, "daylight_through_a_10_nm_film_percent": 58, "width_of_hyperbolic_range_eV": 0.41, "absorption_of_a_small_sphere_in_water_um2_per_um3": {"400 to 700 nm": 6.9, "700 to 1350 nm": 2.4}, "mean_interband_ε2_from_800_to_2500_nm": 1.3}, "structure": {"cell": {"a": 3.948, "c": 20.959}, "sites": [["Sr", "2a", 0, 0, 0], ["Sr", "4e", 0, 0, 0.1828], ["W", "4e", 0, 0, 0.3955], ["N", "4e", 0, 0, 0.3091], ["N", "8g", 0, 0.5, 0.0861]], "relaxed_in": "r²SCAN", "starting_structure": "a guess, made by putting other elements into another crystal's structure, and relaxing or resizing it with learned potentials"}, "ground_state": {"method": "r²SCAN", "program": "dft", "energy_above_hull_meV_per_atom": 0, "magnetic_order": "none"}, "notes_on_the_results": {"notes": ["The free electrons' plasma energy is 2.13 eV (2.6 across c and 0.1 along c). The plasmon is given for light polarised across c, where the crystal conducts best. With the transitions between bands, the lowest plasmon lies at 0.77 eV, where that polarisation's ε₁ rises through zero and ε₂, with the free electrons' part, is 1.6. By axis, the lowest plasmons are: 0.77 eV across c and none under 8 eV (a zero at 7.96 eV is too damped) along c.", "Up to 8 eV, the mean ε₂ of the transitions between bands has local peaks of 10 at 3.6 eV and 5.7 at 7.4 eV. For light polarised across c, the ε₂ of the transitions between bands first reaches 1 at 1.04 eV. It stays under 1 from the plasmon up to 1.04 eV, which is a clear window of 0.28 eV.", "At 633 nm, depending on the polarisation, it reflects 29% across c and 24% along c, a contrast of 5 points.", "Between 0.5 and 5 eV, a small sphere of it in water absorbs with its most prominent peak at 0.68 eV, where its cross-section for each volume is 22 μm² per μm³ and ε is −3.5 + 2.2i for the polarisation that absorbs most. By 5 eV that cross-section has risen further, to 48. The sphere's plasmon needs ε₁ near −3.5 and a small ε₂.", "From 0.3 eV, the lowest energy that is looked at, to 0.71 eV the crystal is hyperbolic: ε₁ is negative for one polarisation and positive for another, and in both larger in size than ε₂. The loss matters least at 0.45 eV, where ε is −21 + 7.2i across c and 7.0 + 0.12i along c. Its upper end is set by the negative ε₁, and just beyond it ε is −1.8 + 1.9i across c.", "The remaining notes are on the crystal's structure and ground state.", "The crystal's relaxation began in space group Fmm2 with 11 atoms in the primitive cell, and ended within 0.03 Å of the higher symmetry of space group I4/mmm."]}, "run_times": {"this_property": ["r²SCAN single point with independent-particle optics (11 atoms, 448 k-points, 76 empty bands): 34 min on 4 vCPUs (AMD EPYC)."]}}